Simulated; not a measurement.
{"material": "amorphous Si₄₃N₃₄C₂₃ at 2.397 g/cm³", "family": "covalent amorphous films", "design": {"base": "Si", "second": "C", "second_percent": 23, "third": "N", "third_percent": 34, "fourth": null, "fourth_percent": 0, "packing": 83}, "nominal_atomic_percent": {"C": 23.0, "N": 34.0, "Si": 43.0}, "method": "One cell of this glass, which learned potentials quenched from the melt and DFT then relaxed. One cell's values scatter about the glass's. Springs hindered gas molecules from forming while it was hot, and where there is Si they also hinder any O from bonding to C or H. The density is an input. So fast a quench leaves far more dangling bonds than a real film has, and the composition may really crystallise or unmix. VASP then calculated the cells in r²SCAN+rVV10 at one k-point, without spin. A cell counts as relaxed if no force is over 0.15 eV/Å. A learned potential proposes how the ions follow a strain or a field, and directions in which it slides are pinned. That can leave one cell's modulus a fifth too high. The moduli are Voigt's averages, an upper bound. Neighbours are counted within 0.4 Å of the sum of their covalent radii but not across four-membered rings, and their means are over the atoms other than hydrogen. The mean bond length averages each kind of bond's median, and leaves out bonds to hydrogen. The formation energy is from the elements' crystals and molecules, whose runs had their own cutoff and k-meshes, with no correction. The electrons' responses are plain r²SCAN's. The spectrum is of independent electrons on a finer mesh, with the empty bands raised by HSE06's shift. The index is at 633 nm, from ε∞ in a finite field, with that spectrum's dispersion. A defect's absorption can pull a cell's index below √ε∞.", "check_against_measurements": {"summary": "Against measurements on deposited films, at their measured densities, this method's mean error, and its root-mean-square error in a change, were: Young's modulus 15% high and 31% (9 cases, and 4 with no value); index 31% high and 76% (10 cases, and 7 with no value); dielectric constant κ 4% low and 23% (13 cases, and 1 with no value). Over amorphous materials of all sorts, they were 1% high and 2% for 50 bond lengths, and 1% high and 13% for 53 coordination numbers. The index did no better than predicting no change. No formation energy or thermal conductivity was compared.", "properties": {"Young's modulus": {"bar": "missed, with an error in a change of 31%, against a bar of 22% and 143% for predicting no change", "least_change_taken_as_resolved": "37%"}, "dielectric constant κ": {"bar": "missed, with an error in a change of 23%, against a bar of 15% and 40% for predicting no change", "least_change_taken_as_resolved": "27%"}, "mean bond length": {"bar": "missed, with an error in a change of 2.7% among films, against a bar of 2% and 22% for predicting no change", "least_change_taken_as_resolved": "4%"}, "mean coordination number": {"bar": "missed, with an error in a change of 13% (15% among films), against a bar of 10% and 69% for predicting no change", "least_change_taken_as_resolved": "17%"}}, "failed": {"refractive index": "an error in a change of 76%, against a bar of 3.5% and 18% for predicting no change"}}, "atoms_in_the_cell": {"C": 23, "N": 34, "Si": 43}, "density_g_per_cm3": 2.397, "youngs_modulus_gpa": 178.937, "mean_coordination": 3.5, "mean_bond_length_angstrom": 1.809, "formation_energy_ev_per_atom": -0.333, "pressure_gpa": -6.607, "bulk_modulus_gpa": 101.509, "shear_modulus_gpa": 74.174, "hse06_gap_between_levels_at_gamma_ev": 0.339, "failures": ["It gave no response to a field. Its gap in r²SCAN is under 0.25 eV, which is too narrow for a finite field."], "structure_from_the_learned_potential": {"cubic_cell_side_angstrom": 11.074, "positions_angstrom": {"C": [[7.46, 4.549, 1.117], [4.045, 2.714, 5.675], [10.793, 9.307, 6.7], [0.282, 3.696, 6.446], [0.42, 9.686, 11.039], [4.103, 4.837, 2.999], [3.308, 2.502, 8.726], [6.162, 7.663, 5.042], [9.169, 2.916, 2.902], [2.311, 6.338, 5.193], [9.944, 1.723, 11.069], [7.961, 4.873, 5.17], [10.615, 5.629, 3.597], [2.383, 10.07, 2.295], [2.851, 4.405, 3.66], [10.488, 8.749, 3.227], [7.152, 1.598, 4.975], [7.124, 10.077, 3.258], [1.133, 2.723, 6.786], [1.577, 6.962, 2.267], [4.783, 0.936, 3.084], [5.607, 4.82, 3.386], [2.988, 7.498, 4.945]], "N": [[9.777, 7.775, 9.135], [9.517, 4.366, 9.841], [4.527, 8.489, 2.583], [9.703, 7.261, 5.839], [5.524, 9.961, 9.127], [9.729, 7.346, 0.906], [7.008, 7.305, 2.1], [7.788, 8.037, 7.717], [1.135, 7.165, 10.534], [10.613, 4.585, 6.177], [10.051, 11.046, 2.284], [5.669, 1.557, 8.051], [6.259, 3.447, 3.439], [1.977, 1.499, 3.984], [7.562, 6.376, 10.324], [0.161, 4.623, 1.01], [7.391, 0.325, 9.708], [2.539, 9.37, 8.741], [5.532, 10.41, 0.8], [7.645, 8.8, 10.71], [2.917, 0.584, 6.87], [6.714, 10.321, 6.631], [4.867, 8.136, 7.428], [1.18, 3.256, 10.061], [7.156, 3.047, 9.963], [3.698, 8.572, 10.737], [2.402, 2.208, 1.527], [3.928, 2.778, 9.917], [0.64, 10.056, 7.017], [2.834, 4.933, 0.385], [4.847, 5.556, 5.981], [1.018, 0.738, 9.041], [9.027, 10.123, 4.965], [7.52, 1.416, 1.357]], "Si": [[6.538, 10.074, 10.513], [9.04, 9.98, 3.232], [9.593, 5.637, 5.205], [6.345, 5.688, 4.997], [6.478, 8.572, 6.732], [1.499, 2.405, 8.606], [2.572, 3.227, 0.097], [10.667, 4.05, 2.622], [10.646, 7.919, 10.598], [5.447, 2.049, 4.361], [0.406, 9.941, 1.96], [9.375, 1.439, 1.793], [2.355, 1.782, 5.651], [8.037, 7.707, 9.366], [10.674, 7.137, 2.435], [1.728, 2.953, 3.008], [6.424, 0.026, 8.172], [4.151, 5.499, 1.346], [3.026, 0.789, 2.727], [5.66, 2.366, 9.589], [7.444, 3.129, 2.093], [7.927, 3.167, 4.521], [9.551, 8.028, 7.427], [7.971, 7.43, 0.68], [8.037, 4.685, 10.503], [4.167, 1.831, 7.283], [10.166, 8.78, 5.058], [6.163, 0.207, 2.189], [6.194, 8.401, 3.271], [7.472, 10.914, 5.117], [0.056, 0.356, 10.385], [4.213, 8.916, 8.893], [2.002, 8.698, 10.308], [2.853, 8.339, 3.155], [4.124, 9.394, 1.134], [6.372, 5.69, 1.869], [4.528, 7.276, 5.93], [8.031, 1.651, 10.592], [1.863, 10.719, 7.907], [1.44, 5.785, 3.696], [10.689, 3.63, 10.705], [3.526, 4.578, 5.459], [1.425, 5.914, 0.698]]}}, "structure_relaxed_by_dft": {"cubic_cell_side_angstrom": 11.074, "positions_angstrom": {"C": [[7.545, 4.589, 1.159], [4.043, 2.728, 5.658], [10.868, 9.347, 6.609], [0.324, 3.721, 6.448], [0.417, 9.703, 11.045], [4.104, 4.768, 2.957], [3.335, 2.51, 8.74], [6.158, 7.663, 5.052], [9.177, 2.892, 2.936], [2.26, 6.35, 5.213], [9.941, 1.731, 11.069], [7.961, 4.872, 5.202], [10.582, 5.627, 3.606], [2.355, 10.063, 2.279], [2.829, 4.38, 3.667], [10.485, 8.747, 3.213], [7.137, 1.579, 4.969], [7.103, 10.075, 3.258], [1.165, 2.731, 6.796], [1.553, 6.957, 2.288], [4.766, 0.954, 3.071], [5.611, 4.845, 3.404], [2.957, 7.498, 4.932]], "N": [[9.777, 7.784, 9.153], [9.518, 4.377, 9.822], [4.509, 8.511, 2.602], [9.728, 7.274, 5.871], [5.523, 9.966, 9.126], [9.721, 7.359, 0.916], [6.986, 7.304, 2.103], [7.792, 8.04, 7.727], [1.138, 7.186, 10.561], [10.683, 4.62, 6.153], [10.029, 11.022, 2.261], [5.668, 1.535, 8.064], [6.286, 3.455, 3.458], [1.958, 1.484, 3.988], [7.557, 6.376, 10.332], [0.153, 4.601, 1.012], [7.397, 0.322, 9.71], [2.544, 9.369, 8.739], [5.523, 10.423, 0.795], [7.63, 8.796, 10.715], [2.955, 0.613, 6.913], [6.696, 10.302, 6.625], [4.861, 8.122, 7.438], [1.172, 3.256, 10.037], [7.154, 3.048, 10.011], [3.704, 8.587, 10.732], [2.361, 2.198, 1.527], [3.937, 2.751, 9.919], [0.743, 10.115, 6.846], [2.806, 4.93, 0.362], [4.829, 5.559, 5.992], [1.033, 0.726, 9.045], [9.019, 10.11, 4.964], [7.528, 1.42, 1.347]], "Si": [[6.532, 10.073, 10.519], [9.018, 9.961, 3.227], [9.578, 5.654, 5.219], [6.336, 5.694, 5.001], [6.478, 8.545, 6.729], [1.483, 2.384, 8.602], [2.52, 3.234, 0.119], [10.646, 4.047, 2.638], [10.645, 7.937, 10.618], [5.448, 2.06, 4.343], [0.391, 9.94, 1.965], [9.379, 1.44, 1.814], [2.362, 1.776, 5.637], [8.034, 7.705, 9.373], [10.659, 7.122, 2.445], [1.711, 2.956, 3.022], [6.44, 0.001, 8.166], [4.184, 5.348, 1.31], [3.001, 0.768, 2.719], [5.691, 2.408, 9.537], [7.477, 3.147, 2.112], [7.897, 3.165, 4.539], [9.564, 8.074, 7.446], [7.966, 7.43, 0.699], [8.054, 4.703, 10.527], [4.193, 1.838, 7.246], [10.17, 8.784, 5.042], [6.155, 0.213, 2.192], [6.172, 8.398, 3.278], [7.461, 10.89, 5.109], [0.039, 0.35, 10.383], [4.217, 8.913, 8.896], [2.001, 8.714, 10.319], [2.821, 8.329, 3.144], [4.133, 9.391, 1.144], [6.362, 5.683, 1.865], [4.497, 7.277, 5.927], [8.039, 1.638, 10.616], [1.874, 10.703, 7.9], [1.429, 5.768, 3.708], [10.674, 3.62, 10.701], [3.513, 4.59, 5.442], [1.415, 5.918, 0.713]]}}, "run_times": ["melt and quenches on learned NEPs in LAMMPS, and an anneal on PET-MAD-S 1.6, 6 runs (100 atoms): 3,856 to 4,401 s each on 4 vCPUs (AMD EPYC, Intel Xeon).", "r²SCAN+rVV10 relaxation in VASP, 6 runs (100 atoms): 387 to 4,501 s each on 16 vCPUs (AMD EPYC, Intel Xeon).", "r²SCAN response to a field in VASP, with no result, 2 runs: 91 to 93 s each on 16 vCPUs (AMD EPYC).", "r²SCAN+rVV10 elastic constants in VASP, 6 runs (100 atoms): 861 to 1,676 s each on 16 vCPUs (AMD EPYC, Intel Xeon).", "HSE06 levels in VASP, 4 runs (100 atoms): 170 to 1,177 s each on 16 vCPUs (AMD EPYC, Intel Xeon).", "r²SCAN optical spectrum in VASP, 4 runs (100 atoms): 576 to 1,031 s each on 16 vCPUs (AMD EPYC).", "r²SCAN response to a field in VASP, 2 runs (100 atoms): 959 to 1,262 s each on 16 vCPUs (AMD EPYC, Intel Xeon).", "r²SCAN response to a field in VASP (again, by damped steps, as the Born charges had missed their sum rule) (100 atoms): 5,055 s on 16 vCPUs (AMD EPYC).", "r²SCAN+rVV10 force constants in VASP (100 atoms): 468 s on 16 vCPUs (Intel Xeon).", "r²SCAN response to a field in VASP (again, by damped steps, as the Born charges had missed their sum rule), with no result: 10,491 s on 16 vCPUs (AMD EPYC)."]}